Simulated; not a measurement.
{"formula": "VO2", "space_group": "Pnma", "property": "optical response and colour of a metal", "method": {"name": "r²SCAN+U (U = 1 eV on V)", "program": "dft", "known_error": "In our tests on 21 metals, its reflectance near 633 nm missed the measured one by 4 percentage points in the median, but by 19 to 28 in copper, TiN and AuAl₂, and in an earlier test by 38 in VN."}, "notes": ["The spectrum is that of independent particles, without local fields or spin–orbit coupling. The free electrons' damping isn't calculated, but taken as 0.1 eV. The transitions between bands are smeared by 0.1 eV, and their lifetimes, which would smooth peaks and dips, are left out.", "A reflectance is a flat surface's at normal incidence, and the colour is that of its mirror reflection in daylight. They and ε are means over polarisations. The film is free-standing and has that mean ε, and the sunlight is AM1.5G. The sphere is far smaller than the wavelength, and a value for a range is a mean over photon energy. The dip is the lowest clear local minimum from 390 to 750 nm, and its place is only rough.", "These are the figures of the magnetic order that is given, and can change much with that order. The plasma energy and colour can be far off if the moments are false.", "The remaining notes are on the crystal's structure and ground state.", "A real form can lie above another if it is made at high pressure or temperature. DFT can also misrank two forms, as r²SCAN puts rutile above anatase, and hcp Co above bcc.", "r²SCAN+U can choose the wrong magnetic order, or give one to a crystal that really has none.", "A U can give moments to a compound with one d electron that really has none, as it does the metal SrVO₃, and VO₂, whose ions really pair."], "caution": "Some of these results are doubtful; see the notes after them.", "structure": {"cell": {"a": 9.379, "b": 2.85, "c": 4.795}, "sites": [["V", "4c", 0.1368, 0.25, 0.0767], ["O", "4c", 0.2691, 0.25, 0.3664], ["O", "4c", 0.4735, 0.25, 0.7109]], "relaxed_in": "r²SCAN+U (U = 1 eV on V)", "starting_structure": "a measured one from the Crystallography Open Database"}, "values": {"unscreened_plasma_energy_of_free_electrons_eV": null, "polarisation_of_plasmon_and_onset": "none, as they are those of the mean ε", "lowest_plasmon_eV": null, "interband_onset_eV": null, "reflectance_percent": {"450 nm": 19, "550 nm": 14, "633 nm": 10, "650 nm": 11}, "permittivity_at_633_nm": {"ε1": 2.2, "ε2": 1.8}, "dip_in_reflectance": {"wavelength_nm": 620, "reflectance_percent": 9}, "interband_ε2": {"0.5 eV": 7.0, "0.75 eV": 8.6, "1 eV": 16, "1.25 eV": 13, "1.5 eV": 6.9, "2 eV": 1.5, "3 eV": 1.9, "5 eV": 6.1}, "colour_CIELAB": {"L*": 43, "a*": -4, "b*": -11, "C*": 12}, "sunlight_absorbed_by_an_opaque_piece_percent": 71, "daylight_through_a_10_nm_film_percent": 83, "width_of_hyperbolic_range_eV": 0.0, "absorption_of_a_small_sphere_in_water_um2_per_um3": {"400 to 700 nm": 7.1, "700 to 1350 nm": 12}, "mean_interband_ε2_from_800_to_2500_nm": 11}, "ground_state": {"method": "r²SCAN+U", "program": "dft", "energy_above_hull_meV_per_atom": 81, "magnetic_order": "ferromagnetic"}, "notes_on_the_results": {"notes": ["In this method it is a semimetal, whose few free carriers depend on how the Fermi level is smeared. Their plasma energy comes out about 0.7 eV (0.4 along a, 1.1 along b and 0.3 along c), which is too rough to count as a value, and the plasmon gets none either.", "Up to 8 eV, the mean ε₂ of the transitions between bands has local peaks of 18 at 1.1 eV and 6.7 at 4.5 eV. It is already over 1 at 0.3 eV, the lowest energy that is looked at, so no onset is given.", "At 633 nm, depending on the polarisation, it reflects 9% along a, 8% along b and 11% along c, a contrast of 2 points by the unrounded values.", "Between 0.5 and 5 eV, a small sphere of it in water absorbs with its most prominent peak at 1.75 eV, where its cross-section for each volume is 22 μm² per μm³ and ε is −0.31 + 3.3i for the polarisation that absorbs most. By 5 eV that cross-section has risen further, to 40. The sphere's plasmon needs ε₁ near −3.5 and a small ε₂.", "From 1.17 eV to 1.77 eV, ε₁ is negative for one polarisation and positive for another, and that is the widest of several such stretches. But to count as hyperbolic it has to be larger in size than ε₂ in both, and no such range is 0.05 eV wide. Within that stretch it comes nearest at 1.52 eV, where ε is 5.2 + 8.1i along a, −3.1 + 7.1i along b and −1.2 + 4.6i along c.", "The remaining notes are on the crystal's structure and ground state.", "Started from a learned potential's guess instead, DFT relaxes the crystal into another form, with space group Pnma and 10.74 Å³ per atom, which is 27 meV per atom lower.", "The crystal lies 81 meV per atom above another structure of this formula, one from our own calculations in space group P2_1/c.", "Another structure of this formula, a measured one (COD 3000344) in space group P2_1/c, lies 72 meV per atom below the crystal.", "The crystal comes out as a metal with its U, which suits insulators: a U favours moments, and an order of charges or orbitals that would open a gap can be missed."]}, "run_times": {"this_property": ["r²SCAN+U single point with independent-particle optics (12 atoms, 704 k-points, 63 empty bands, spin-polarised): 36 min on 16 vCPUs (AMD EPYC)."]}}